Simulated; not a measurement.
{"formula": "Zn3BeO4", "space_group": "Pmn2_1", "property": "point defect", "of": {"defect": "interstitial Zn"}, "method": {"name": "DD-RSH-CAM supercell at one k-point, with the atoms held where r²SCAN left them after a search in PBEsol, and corrected for its size", "program": "VASP 6.6.1, with our DFT code for the band gap and the permittivities, and pydefect 0.10.1 for the correction"}, "notes": ["Charges from +2 to 0 were calculated, in a supercell of 64 atoms whose images lie 9.6 Å apart. There, at one mean-value k-point, away from Γ, VASP relaxed seven defect structures with PBEsol, and then, with r²SCAN, the best at each charge that the defect held. A relaxation stops, often at its first step in the second functional, once it is predicted to gain under 4 meV more in the first or 8 meV in the second, and that gain is counted. One that runs out of steps may have up to 50 meV left. The size correction (after Kumagai and Oba) uses a static permittivity of 8.3 to 9.0 by axis.", "VASP then ran DD-RSH-CAM on four of the defect's structures and on the perfect cell, with the atoms held. Those are the states that were stable in r²SCAN or might become so, and the hybrid hasn't tested any other charge. The valence-band top is the perfect cell's highest level, moved by r²SCAN's step from its k-point to the true top, and the gap of 5.1 eV is DD-RSH-CAM's by our DFT code. DD-RSH-CAM's share of exact exchange falls from 100% at short range to 26% at long range, which is the inverse of the crystal's electronic permittivity, and is half way between at 0.3 Å.", "Only its likeliest places were calculated, so a lower one may have been missed.", "The remaining notes are on the crystal's structure and ground state.", "The gap of an oxide of Zn, Cd, In or tetravalent Sn in r²SCAN is often half the real one."], "caution": "Some of these results are doubtful; see the notes after them.", "values": {"stable_charges": null, "transition_levels": null}, "structure": {"cell": {"a": 6.163, "b": 5.35, "c": 5.011}, "sites": [["Zn", "2a", 0, 0.1536, 0], ["Zn", "4b", 0.2476, 0.3283, 0.4979], ["Be", "2a", 0, 0.8273, 0.4966], ["O", "2a", 0, 0.1199, 0.6066], ["O", "2a", 0, 0.8229, 0.1689], ["O", "4b", 0.2231, 0.6817, 0.6047]], "relaxed_in": "r²SCAN", "starting_structure": "a calculated one from the Alexandria database"}, "ground_state": {"method": "r²SCAN", "program": "our DFT code", "energy_above_hull_meV_per_atom": 23, "magnetic_order": "none"}, "notes_on_the_results": {"notes": ["Its levels in DD-RSH-CAM aren't settled, since at a charge of +1 a carrier has a wide orbital, which in so small a cell gains up to 0.5 eV too much by exchange with itself.", "Counting from the valence-band top, the study from r²SCAN's energies, in HSE06's gap of 3.5 eV, has (+2/+1) shallow, about 0.22 eV from the conduction-band bottom by a hydrogen-like model; (+1/0) shallow, about 0.055 eV from the conduction-band bottom by a hydrogen-like model.", "These further numbers aren't settled. By DD-RSH-CAM's own states, at +2, +1 and 0, (+2/+1) lies 0.38 eV below the conduction-band bottom. The energy of so spread an electron depends on the cell. At its one k-point, the perfect crystal's lowest empty level lies 1.02 eV above the conduction-band bottom, and the electron gains up to 0.53 eV by exchange with itself.", "The remaining notes are on the crystal's structure and ground state.", "Learned potentials relaxed some other structures of this formula and put them higher, and DFT didn't calculate them, so one may still be lower."], "on_the_method": {"known_error": "This sort of defect wasn't checked systematically, but donors' levels deeper than 0.1 eV were 0.4 eV from measured ones on average, and anion vacancies' 0.2 eV."}}, "run_times": {"this_property": ["Our DFT code, r²SCAN DFPT permittivity and Born charges with their ground state (16 atoms, 96 k-points, further k-points of its own for the field's response): 24 s on 16 vCPUs (AMD EPYC).", "Our DFT code, RPA@r²SCAN dielectric matrix at one q-point with its ground state (16 atoms, 4 k-points, 689 empty bands, 150 eV screening cutoff): 19 s on 16 vCPUs (AMD EPYC).", "Our DFT code, DD-RSH-CAM single point (16 atoms, 64 k-points): 60 s on 16 vCPUs (AMD EPYC).", "Our DFT code, r²SCAN single point (16 atoms, 72 k-points): 12 s on 4 vCPUs (AMD EPYC).", "Our DFT code, HSE06 single point (16 atoms, 64 k-points): 37 s on 16 vCPUs (AMD EPYC).", "Our DFT code, r²SCAN single point with band energies (16 atoms, 108 k-points, bands at 4 k-points): 17 s on 4 vCPUs (AMD EPYC).", "Our DFT code, r²SCAN DFPT Γ-point phonons, permittivity and Born charges with their ground state (16 atoms, 96 k-points, further k-points of its own for the field's response): 62 s on 16 vCPUs (AMD EPYC).", "pydefect, finite-size charge corrections, 10 runs: 2 to 3 s each on 4 vCPUs (AMD EPYC), summing to 25 s.", "Its runs, timed or not, include those on the perfect crystal, and the semilocal search for the defect's structures."]}}